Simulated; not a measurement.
{"formula": "Rb(N2)(N3)", "space_group": "Pmmn", "property": "band gap", "method": {"name": "HSE06, without phonons or spin–orbit coupling, but for the values that name the coupling", "program": "dft", "known_error": "In our tests on crystals other than halides to which it gave 4 to 6 eV, HSE06 missed 14 measured band gaps by 0.4 eV on average, nearly always too narrow, and 28 edges of absorption by as much, either way."}, "notes": ["HSE06's band edges were sought on its k-mesh, at points where the ground state's bands lie at or near their edges, and where its own levels pointed to a narrower gap. So a place that symmetry doesn't fix is usually taken from those bands, and is only rough.", "Coordinates of k are in the reciprocal axes of the conventional cell.", "The remaining notes are on the crystal's structure and ground state.", "r²SCAN makes azides too stable beside N₂. So an azide can seem stable though the real one would release energy by giving off N₂."], "structure": {"origin_choice": 2, "cell": {"a": 4.479, "b": 6.219, "c": 7.998}, "sites": [["Rb", "2a", 0.25, 0.25, 0.1922], ["N", "2a", 0.25, 0.25, 0.8139], ["N", "4e", 0.25, 0.0609, 0.8144], ["N", "4e", 0.25, 0.6617, 0.4304]], "relaxed_in": "r²SCAN+rVV10", "starting_structure": "a calculated one from the Alexandria database"}, "values": {"band_gap_eV": 4.43, "gap_type": "indirect", "valence_top_at": "zone-boundary point k = (0, 0, 0.5)", "conduction_bottom_at": "near k = (0.19, 0, 0.5)", "least_direct_gap_eV": 4.46, "least_direct_gap_at": "zone-boundary point k = (0, 0, 0.5)", "band_gap_with_spin_orbit_eV": 4.43}, "ground_state": {"method": "r²SCAN+rVV10", "program": "dft", "energy_above_hull_meV_per_atom": 20, "band_gap_eV": 3.31, "magnetic_order": "none"}, "notes_on_the_results": {"notes": ["At their nearest, the two edges' k-points lie 0.27 Å⁻¹ apart.", "Spin–orbit coupling doesn't change the gap in r²SCAN on this structure, and so is taken not to change HSE06's.", "The remaining notes are on the crystal's structure and ground state.", "The crystal's relaxation began in space group P2_1/m with 12 atoms in the primitive cell, and ended within 0.03 Å of the higher symmetry of space group Pmmn."]}, "run_times": {"this_property": ["HSE06 single point with band energies (12 atoms, 30 k-points, bands at 8 k-points): 16 s on 16 vCPUs (Intel Xeon).", "r²SCAN single point, 2 runs (12 atoms): 9 s (40 k-points) and 17 s (180 k-points) on 4 vCPUs (Intel Xeon).", "r²SCAN single point with band energies (12 atoms, 40 k-points, bands at 95 k-points): 7 s on 16 vCPUs (Intel Xeon).", "r²SCAN single point with band energies (12 atoms, 40 k-points, bands at 21 k-points): 11 s on 4 vCPUs (Intel Xeon).", "r²SCAN+SOC single point with band energies (12 atoms, 40 k-points, with a search for the band edges over many further k-points): 12 s on 16 vCPUs (Intel Xeon).", "Together these used 12 vCPU-minutes.", "Of these, the runs added for a study of the band edges with spin–orbit coupling (methods run: r²SCAN, r²SCAN+SOC) used 7.5 vCPU-minutes.", "A calculation may also rest on runs that weren't added for it."]}}